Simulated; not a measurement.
{"formula": "Lu2Cr2C3", "space_group": "C2/m", "property": "magnetic moments under pressure", "method": {"name": "r²SCAN, from cells of slightly less and more volume with the shape and atoms relaxed, at 0 K", "program": "dft", "known_error": "In our tests of r²SCAN on three strongly magnetic metals, the net moment's fall with pressure was within 12% of the measured one in two of them, but three times too small in YFe₂, and in 29 crystals whose d ln m/d ln V was 1 or more, another meta-GGA found no magnetic order in half, and typically differed by a factor of two in the rest."}, "notes": ["The remaining notes are on the crystal's structure and ground state.", "r²SCAN can give a metal moments that are too large, or that the real one lacks, and can choose the wrong order."], "values": {"log_moment_slope_with_log_volume": 4.92, "hydrostatic_bulk_modulus_GPa": 164}, "structure": {"cell": {"a": 10.391, "b": 3.307, "c": 5.404, "beta": 106.65}, "sites": [["Lu", "4i", 0.3912, 0, 0.6838], ["Cr", "4i", 0.1543, 0, 0.8827], ["C", "2a", 0, 0, 0], ["C", "4i", 0.2815, 0, 0.2364]], "relaxed_in": "r²SCAN", "starting_structure": "a calculated one from the Materials Project"}, "ground_state": {"method": "r²SCAN", "program": "dft", "energy_above_hull_meV_per_atom": 0, "magnetic_order": "antiferromagnetic"}, "notes_on_the_results": {"notes": ["With 2% less and more volume (steps of 0.02 in ln V), and the shape and atoms relaxed, in the same magnetic order, the pressure changes by +3.40 and −3.14 GPa, which is a bulk modulus of 164 GPa. Each 1% of volume changes a by 0.34%, b by 0.37% and c by 0.30%, and the angles too.", "The integral of the spin density's size, which is 0.31 μB per atom, changes by −10.15% when squeezed and by +9.53% when stretched, so d ln m/d ln V is 4.92."]}, "run_times": {"this_property": ["r²SCAN relaxation in a fixed cell, 7 runs (14 atoms, 486 k-points, spin-polarised): from 29 s to 49 s (both of those: 4 steps) on 16 vCPUs (AMD EPYC), summing to 4.5 min."]}}